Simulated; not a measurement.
{"formula": "NaPb2BiBr8", "space_group": "P2/m", "property": "refractive index and optical absorption", "method": {"name": "r²SCAN+rVV10 by independent particles, moved to HSE06's gap, without excitons, local fields, phonons or spin–orbit coupling", "program": "dft", "known_error": "In our tests on 54 crystals with direct gaps over 1.2 eV, it missed the refractive index measured below the gap by 3% on average, while Abbe numbers were about a quarter too high, and absorption near the edge was often only half the measured."}, "notes": ["If p, d or f levels of Pb and Bi form a band edge, spin–orbit coupling mixes them, which can brighten a weak or forbidden transition, though not one that parity forbids, and can shrink the spread between polarisations.", "The onsets share the error of HSE06's gap. In our tests on ten halides of Tl or Pb, HSE06 without spin–orbit coupling missed the measured gap by 0.3 eV on average, either way.", "In our tests on five halides of Tl or Pb, HSE06's gap with the coupling was 0.4 to 1.0 eV narrower than the measured one.", "Coordinates of k are in the reciprocal axes of the conventional cell.", "The remaining notes are on the crystal's structure and ground state.", "Without spin–orbit coupling, the gap in r²SCAN+rVV10 of a compound of Pb, Bi or Po can be far wider than the real one, as it is in PbTe and Bi₂Te₃.", "With spin–orbit coupling a gap in r²SCAN+rVV10 is usually too narrow, so it needn't be nearer the real one than the gap without."], "caution": "Some of these results are doubtful; see the notes after them.", "structure": {"cell": {"a": 6.696, "b": 8.734, "c": 7.057, "beta": 90.4}, "sites": [["Na", "1a", 0, 0, 0], ["Pb", "2l", 0.5, 0.2427, 0.5], ["Bi", "1b", 0, 0.5, 0], ["Br", "2m", 0.2481, 0, 0.6552], ["Br", "2n", 0.2292, 0.5, 0.6583], ["Br", "4o", 0.2458, 0.2565, 0.1428]], "relaxed_in": "r²SCAN+rVV10", "starting_structure": "a calculated one from the Alexandria database"}, "values": {"refractive_index_at_long_wavelengths": 2.17, "electronic_permittivity": 4.69, "refractive_index_at_589_nm": 2.3, "refractive_index_at_589_nm_by_polarisation": {"at 35° from c": 2.29, "along b": 2.29, "at 35° from a": 2.31}, "birefringence_at_long_wavelengths": 0.012, "birefringence_at_589_nm": 0.02, "abbe_number": 11, "onset_of_direct_absorption_at_1_per_μm_eV": 3.47, "onset_above_band_gap_eV": 0.3, "onset_of_direct_absorption_at_10_per_μm_eV": 3.63, "direct_absorption_at_589_nm_per_μm": 0, "efficiency_of_an_ideal_solar_cell_0.5_μm_thick_by_direct_absorption_percent": 1.3}, "ground_state": {"method": "r²SCAN+rVV10", "program": "dft", "energy_above_hull_meV_per_atom": 37, "magnetic_order": "none"}, "notes_on_the_results": {"notes": ["Every transition is moved up by 0.44 eV, which makes the least direct gap 3.40 eV, as in HSE06. The band gap in HSE06 is 3.18 eV, and without phonons nothing is absorbed between the two.", "The transition across r²SCAN+rVV10's least direct gap, at the zone-boundary point k = (0.5, 0, 0), is weak: its Kane energy 2|p|²/m is 0.35 eV, as a mean over polarisations. The first transition at that point whose mean Kane energy is 1 eV or more lies 0.12 eV higher.", "Some polarisation reaches 1 per μm at 3.42 eV, and at 3.58 eV all of them do, a spread of 0.16 eV. The first polarisation lies along b and the last at 18° from a, 90° apart.", "Up to 10 eV, the mean ε₂, smoothed by 0.1 eV, has a peak of 7.9 at 5.1 eV.", "Sunlight (AM1.5G) offers 1.1 mA/cm² above the band gap of 3.18 eV, of which a film 500 nm thick on a mirror, with no reflection at its front, absorbs 0.5 by direct transitions. With only the radiative loss of a perfect absorber with that gap, a film's efficiency would be 1.3%.", "Spin–orbit coupling, which is left out, narrows the least direct gap by 0.99 eV, and may move the onsets by as much. The Abbe number would be lower, with the edge so near to blue light. A solar cell's efficiency could be far from this one."]}, "run_times": {"this_property": ["HSE06 single point with band energies (12 atoms, 24 k-points, bands at 7 k-points): 28 s on 16 vCPUs (Intel Xeon).", "r²SCAN+rVV10 single point with independent-particle optics (12 atoms, 48 k-points, 24-point k-mesh for the optics, 125 bands, k·p interpolation between the k-points): 84 s on 4 vCPUs (Intel Xeon).", "r²SCAN+rVV10 single point with independent-particle optics (12 atoms, 48 k-points, 1 k-point for the optics, 29 empty bands): 34 s on 4 vCPUs (Intel Xeon).", "Together these used 15 vCPU-minutes."]}}